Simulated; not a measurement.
{"material": "Zr₅Ge₃ on AlP(001)", "family": "metallic compounds on III–V and II–VI semiconductors", "design": {"semiconductor": "AlP", "face": "(001)", "contact": "Zr5Ge3"}, "name": "Zr₅Ge₃ on AlP(001)", "semiconductor": "AlP", "semiconductor_face": "(001)", "contact": "Zr5Ge3", "contact_structure": "Mn₅Si₃ type", "contact_space_group": "P6_3/mcm", "spin": "none, so any magnetic order is left out", "terminating_element": null, "segregated_element": null, "method": "Periodic cells of alternating semiconductor and contact, each with two interfaces and its own orientation of the contact, which takes the strain. The learned potential PET-MAD chose each cell's endings and arrangement. Our DFT code then relaxed all but the semiconductor's middle in r²SCAN (PAW, 480 eV). A barrier joins r²SCAN's Fermi level to the bulk's HSE06 band edges through the electrostatic potential in that middle, with spin–orbit coupling in the valence edge. It and the interface energy are means of the cell's two interfaces. The interface energy is against the bulk semiconductor and the strained contact, whose strain energy is the learned potential's, at the chemical potentials given, which are in the middle of any range that is left free, and against the pure element for any added atoms. That with no reservoir has each cell at the potentials that favour it least, of those that the two crystals allow. A relaxation has settled once its forces are under 0.12 eV/Å and the next step promises under 0.03 eV, or once they are under 0.35 eV/Å and two steps have gained under 0.03 eV.", "check_against_measurements": {"summary": "This method failed its comparison with measurements on such contacts. Against 47 published barriers of cleanly laid contacts on III–V crystals, nearly all pure metals and two on an antimony-covered face, it was 0.30 eV off (root mean square), and 0.19 eV too low on average. The difference between two contacts on one crystal was 0.22 eV off, which is worse than the 0.17 eV of predicting none, though the difference between two semiconductors under one metal did beat that. These compounds, the ordered alloys and interface energies are unchecked. So these values are this method's, and aren't known to be a real contact's.", "properties": {}}, "notes": ["every interface is clean and at 0 K; the search lets the outer 3 to 4 Å of each crystal mix, which for a reactive metal can take up most or all of the contact, as that may be only 11 Å thick", "the search is short and can miss the lowest arrangement, and the barriers have no image lowering or band bending", "the k-mesh is shifted to leave out the zone's centre, so states at a band's very edge aren't sampled; a negative barrier means that the Fermi level lies in the band, and its size is rough", "VASP supplied the band edges' small steps from the k-mesh to the true extrema, and the spin–orbit shift"], "caution": "Some of these results are doubtful; see the notes after them.", "electron_barrier_eV": 0.53, "hole_barrier_eV": 1.73, "hse06_band_gap_eV": 2.26, "interface_energy_J_per_m2": 0.53, "interface_energy_with_no_reservoir_J_per_m2": 1.96, "values_are": "means over the cells", "cells_without_a_result": 0, "barrier_standard_error_eV": 0.1, "barrier_standard_error_is": "from the 0.14 eV by which such a contact's cells usually scatter", "chemical_potentials_against_the_elements_eV": {"Al": -0.75, "P": -0.75, "Zr": -0.71, "Ge": -1.18}, "cells": [{"contact_face": "(10-10)", "contact_strains_percent": [1.6, -2.5], "area_angstrom2": 89.8, "formula": "Al48Ge16P54Zr42", "electron_barrier_eV": 0.47, "hole_barrier_eV": 1.79, "interface_energy_J_per_m2": 0.59, "rough_electron_barriers_at_the_semiconductors_upper_and_lower_faces_from_the_field_in_its_middle_eV": [0.38, 0.57], "depth_of_the_deepest_atom_whose_bonding_differs_from_the_bulks_angstrom": 4.0, "k_mesh": [6, 2, 1], "largest_force_eV_per_angstrom": 0.083, "relaxation_settled": true, "thickest_mixed_layer_angstrom": 2.4, "contact_atoms": 58, "contact_atoms_over_3.6_angstrom_from_the_semiconductors": 32, "structure_from_the_learned_potential": {"lattice_angstrom": [[3.869, 3.869, 0.0], [-11.608, 11.608, 0.0], [3.949, -4.93, 35.829]], "species": ["Zr", "Ge", "Zr", "Zr", "Ge", "Zr", "Ge", "Ge", "Zr", "Zr", "Zr", "Zr", "Zr", "Zr", "P", "Zr", "P", "P", "Zr", "P", "P", "P", "Al", "Al", "Al", "Al", "Al", "Zr", "Al", "P", "P", "P", "P", "P", "P", "Al", "Al", "Al", "Al", "Al", "Al", "P", "P", "P", "P", "P", "P", "Al", "Al", "Al", "Al", "Al", "Al", "P", "P", "P", "P", "P", "P", "Al", "Al", "Al", "Al", "Al", "Al", "P", "P", "P", "P", "P", "P", "Al", "Al", "Al", "Al", "Al", "Al", "P", "P", "P", "P", "P", "P", "Al", "Al", "Al", "Al", "Al", "Al", "P", "P", "P", "P", "P", "P", "Al", "Al", "Al", "Al", "Al", "Al", "P", "P", "P", "P", "P", "P", "Al", "Al", "Al", "Al", "Al", "Zr", "Al", "P", "P", "P", "P", "P", "Zr", "Zr", "P", "Zr", "Zr", "Zr", "Zr", "Zr", "Zr", "Ge", "Zr", "Ge", "Zr", "Ge", "Zr", "Ge", "Zr", "Zr", "Zr", "Zr", "Zr", "Zr", "Zr", "Zr", "Zr", "Ge", "Ge", "Ge", "Ge", "Ge", "Ge", "Ge", "Ge", "Zr", "Zr", "Zr", "Zr", "Zr", "Zr", "Zr", "Zr"], "cartesian_positions_angstrom": [[-10.069, 10.145, -13.778], [-7.394, 11.324, -13.753], [-0.509, 8.169, -13.675], [-5.312, 9.251, -13.734], [-7.972, 8.089, -13.721], [0.404, 3.392, -13.589], [-1.731, 5.463, -13.554], [-2.241, 2.222, -13.541], [-8.937, 12.975, -12.063], [-6.425, 6.49, -11.91], [3.039, 4.689, -11.601], [-3.183, 6.873, -11.518], [-5.792, 11.679, -11.468], [-0.061, 5.755, -11.293], [-10.462, 10.718, -11.311], [-7.816, 9.849, -11.295], [-0.85, 8.346, -11.126], [-4.872, 8.936, -11.21], [-1.983, 3.813, -11.076], [0.775, 3.065, -10.964], [-7.549, 7.746, -9.978], [-7.768, 12.208, -9.862], [-4.862, 6.107, -9.216], [1.905, 1.833, -9.026], [-5.775, 13.448, -8.941], [-1.798, 5.98, -8.936], [1.304, 5.716, -8.86], [-3.925, 9.517, -8.777], [-6.812, 9.822, -8.667], [-1.869, 7.98, -7.637], [-1.968, 3.88, -7.653], [1.914, 3.787, -7.602], [-5.749, 7.774, -7.576], [-9.843, 11.553, -7.55], [-5.706, 11.549, -7.426], [-3.794, 11.619, -6.078], [-7.802, 11.599, -6.177], [-3.846, 3.896, -6.187], [-3.794, 7.735, -6.13], [-0.09, -0.002, -6.132], [-0.048, 3.839, -6.211], [-7.738, 9.673, -4.788], [-7.738, 13.542, -4.788], [-3.869, 5.804, -4.788], [-3.869, 9.673, -4.788], [0.0, 1.935, -4.788], [0.0, 5.804, -4.788], [-1.935, 9.673, -3.42], [-5.804, 9.673, -3.42], [1.935, 5.804, -3.42], [-1.935, 5.804, -3.42], [-5.804, 13.542, -3.42], [-9.673, 13.542, -3.42], [-5.804, 7.738, -2.052], [-5.804, 11.608, -2.052], [-1.935, 3.869, -2.052], [-1.935, 7.738, -2.052], [-9.673, 11.608, -2.052], [1.935, 3.869, -2.052], [-3.869, 3.869, -0.684], [-3.869, 7.738, -0.684], [0.0, 0.0, -0.684], [0.0, 3.869, -0.684], [-7.738, 7.738, -0.684], [-7.738, 11.608, -0.684], [-3.869, 5.804, 0.684], [-3.869, 9.673, 0.684], [0.0, 1.935, 0.684], [0.0, 5.804, 0.684], [-7.738, 9.673, 0.684], [-7.738, 13.542, 0.684], [1.935, 5.804, 2.052], [-1.935, 5.804, 2.052], [-5.804, 13.542, 2.052], [1.935, 1.935, 2.052], [-5.804, 5.804, 2.052], [-5.804, 9.673, 2.052], [-1.935, 3.869, 3.42], [-1.935, 7.738, 3.42], [-9.673, 11.608, 3.42], [1.935, 3.869, 3.42], [-5.804, 7.738, 3.42], [-5.804, 11.608, 3.42], [0.0, 0.0, 4.788], [0.0, 3.869, 4.788], [-7.738, 7.738, 4.788], [-7.738, 11.608, 4.788], [-3.869, 3.869, 4.788], [-3.869, 7.738, 4.788], [-0.077, 1.913, 6.204], [-0.034, 5.778, 6.142], [-7.708, 9.712, 6.178], [-7.74, 13.552, 6.217], [-3.859, 5.777, 6.134], [-3.814, 9.7, 6.157], [-5.74, 9.793, 7.492], [-1.948, 5.705, 7.5], [-9.631, 9.753, 7.539], [-1.875, 9.584, 7.524], [1.874, 1.983, 7.534], [1.809, 5.71, 7.591], [-5.587, 7.782, 8.68], [-1.956, 7.58, 8.917], [-2.137, 3.815, 8.933], [-5.752, 11.708, 8.988], [1.694, 3.79, 9.016], [-9.781, 11.742, 9.04], [-7.437, 7.728, 10.013], [-0.327, 3.148, 10.243], [-3.879, 7.834, 10.313], [-0.135, 7.689, 10.403], [3.607, 4.007, 10.475], [-9.384, 9.8, 10.712], [-8.016, 12.366, 10.718], [-2.848, 9.713, 11.228], [-6.887, 9.805, 11.247], [0.309, 6.438, 12.393], [-3.832, 6.859, 12.548], [-9.81, 12.587, 12.586], [1.13, 3.74, 12.699], [-0.808, 1.836, 12.75], [-5.7, 12.266, 12.896], [-4.902, 9.584, 12.899], [-6.913, 7.72, 12.961], [-1.972, 4.908, 13.025], [-7.543, 14.154, 13.094], [-1.579, 8.412, 13.239], [-8.003, 10.777, 13.516], [-0.568, 3.519, 15.026], [0.598, 6.206, 15.039], [2.698, 4.062, 15.084], [-4.334, 7.196, 15.118], [-3.132, 9.853, 15.163], [-10.098, 12.983, 15.168], [-6.424, 9.27, 15.271], [-5.26, 11.946, 15.362], [-7.419, 14.16, 16.942], [-1.623, 8.378, 16.889], [-7.909, 10.753, 17.06], [-2.077, 4.99, 16.814], [-6.705, 7.629, 17.537], [-0.876, 1.838, 17.421], [-4.771, 9.564, 17.546], [1.058, 3.771, 17.422], [-5.588, 12.303, 18.024], [0.252, 6.531, 17.759], [-9.759, 12.629, 17.91], [-3.923, 6.816, 17.803], [-6.859, 9.708, 19.543], [-1.019, 3.931, 19.379], [3.115, 3.61, 19.436], [-2.65, 9.411, 19.409], [-9.626, 10.534, 19.908], [-3.751, 4.739, 19.743], [-7.697, 12.467, 19.931], [-1.809, 6.67, 19.752], [0.775, 2.07, 20.426], [-4.957, 7.854, 20.325], [-4.516, 11.227, 20.516], [1.284, 5.492, 20.31]]}, "structure_relaxed_in_r2scan": {"lattice_angstrom": [[3.869, 3.869, 0.0], [-11.608, 11.608, 0.0], [3.958, -4.927, 35.744]], "species": ["Zr", "Ge", "Zr", "Zr", "Ge", "Zr", "Ge", "Ge", "Zr", "Zr", "Zr", "Zr", "Zr", "Zr", "P", "Zr", "P", "P", "Zr", "P", "P", "P", "Al", "Al", "Al", "Al", "Al", "Zr", "Al", "P", "P", "P", "P", "P", "P", "Al", "Al", "Al", "Al", "Al", "Al", "P", "P", "P", "P", "P", "P", "Al", "Al", "Al", "Al", "Al", "Al", "P", "P", "P", "P", "P", "P", "Al", "Al", "Al", "Al", "Al", "Al", "P", "P", "P", "P", "P", "P", "Al", "Al", "Al", "Al", "Al", "Al", "P", "P", "P", "P", "P", "P", "Al", "Al", "Al", "Al", "Al", "Al", "P", "P", "P", "P", "P", "P", "Al", "Al", "Al", "Al", "Al", "Al", "P", "P", "P", "P", "P", "P", "Al", "Al", "Al", "Al", "Al", "Zr", "Al", "P", "P", "P", "P", "P", "Zr", "Zr", "P", "Zr", "Zr", "Zr", "Zr", "Zr", "Zr", "Ge", "Zr", "Ge", "Zr", "Ge", "Zr", "Ge", "Zr", "Zr", "Zr", "Zr", "Zr", "Zr", "Zr", "Zr", "Zr", "Ge", "Ge", "Ge", "Ge", "Ge", "Ge", "Ge", "Ge", "Zr", "Zr", "Zr", "Zr", "Zr", "Zr", "Zr", "Zr"], "cartesian_positions_angstrom": [[-10.104, 10.168, -13.742], [-7.372, 11.306, -13.766], [-0.475, 8.199, -13.706], [-5.289, 9.217, -13.727], [-8.004, 8.09, -13.738], [0.428, 3.404, -13.6], [-1.696, 5.492, -13.561], [-2.228, 2.225, -13.543], [-8.98, 12.951, -12.072], [-6.452, 6.483, -11.905], [3.054, 4.688, -11.555], [-3.149, 6.886, -11.493], [-5.788, 11.652, -11.436], [-0.027, 5.769, -11.258], [-10.504, 10.693, -11.289], [-7.804, 9.806, -11.346], [-0.831, 8.36, -11.189], [-4.866, 8.856, -11.249], [-1.962, 3.836, -11.152], [0.772, 3.092, -11.007], [-7.572, 7.752, -9.932], [-7.814, 12.122, -9.863], [-4.873, 6.127, -9.247], [1.91, 1.846, -9.067], [-5.922, 13.461, -8.967], [-1.696, 5.945, -8.918], [1.348, 5.752, -8.854], [-3.823, 9.462, -8.866], [-6.588, 9.807, -8.814], [-1.854, 7.933, -7.609], [-1.95, 3.883, -7.609], [1.922, 3.785, -7.614], [-5.735, 7.784, -7.593], [-9.821, 11.553, -7.554], [-5.756, 11.58, -7.398], [-3.798, 11.603, -6.11], [-7.809, 11.606, -6.165], [-3.842, 3.897, -6.182], [-3.782, 7.75, -6.149], [-0.082, -0.006, -6.151], [-0.023, 3.84, -6.212], [-7.738, 9.673, -4.788], [-7.738, 13.542, -4.788], [-3.869, 5.804, -4.788], [-3.869, 9.673, -4.788], [0.0, 1.935, -4.788], [0.0, 5.804, -4.788], [-1.935, 9.673, -3.42], [-5.804, 9.673, -3.42], [1.935, 5.804, -3.42], [-1.935, 5.804, -3.42], [-5.804, 13.542, -3.42], [-9.673, 13.542, -3.42], [-5.804, 7.738, -2.052], [-5.804, 11.608, -2.052], [-1.935, 3.869, -2.052], [-1.935, 7.738, -2.052], [-9.673, 11.608, -2.052], [1.935, 3.869, -2.052], [-3.869, 3.869, -0.684], [-3.869, 7.738, -0.684], [0.0, 0.0, -0.684], [0.0, 3.869, -0.684], [-7.738, 7.738, -0.684], [-7.738, 11.608, -0.684], [-3.869, 5.804, 0.684], [-3.869, 9.673, 0.684], [0.0, 1.935, 0.684], [0.0, 5.804, 0.684], [-7.738, 9.673, 0.684], [-7.738, 13.542, 0.684], [1.935, 5.804, 2.052], [-1.935, 5.804, 2.052], [-5.804, 13.542, 2.052], [1.935, 1.935, 2.052], [-5.804, 5.804, 2.052], [-5.804, 9.673, 2.052], [-1.935, 3.869, 3.42], [-1.935, 7.738, 3.42], [-9.673, 11.608, 3.42], [1.935, 3.869, 3.42], [-5.804, 7.738, 3.42], [-5.804, 11.608, 3.42], [0.0, 0.0, 4.788], [0.0, 3.869, 4.788], [-7.738, 7.738, 4.788], [-7.738, 11.608, 4.788], [-3.869, 3.869, 4.788], [-3.869, 7.738, 4.788], [-0.08, 1.921, 6.185], [-0.031, 5.779, 6.13], [-7.7, 9.709, 6.176], [-7.729, 13.555, 6.205], [-3.856, 5.778, 6.125], [-3.824, 9.696, 6.15], [-5.737, 9.788, 7.522], [-1.942, 5.697, 7.5], [-9.616, 9.755, 7.549], [-1.88, 9.58, 7.511], [1.875, 2.011, 7.506], [1.805, 5.746, 7.589], [-5.589, 7.756, 8.69], [-1.936, 7.582, 8.877], [-2.15, 3.833, 8.945], [-5.761, 11.722, 8.994], [1.701, 3.813, 8.977], [-9.771, 11.761, 8.996], [-7.458, 7.715, 10.024], [-0.314, 3.145, 10.212], [-3.834, 7.802, 10.296], [-0.168, 7.728, 10.444], [3.595, 4.04, 10.43], [-9.378, 9.867, 10.721], [-8.106, 12.502, 10.702], [-2.735, 9.657, 11.208], [-6.844, 9.779, 11.172], [0.337, 6.4, 12.391], [-3.821, 6.855, 12.526], [-9.811, 12.584, 12.555], [1.145, 3.749, 12.679], [-0.797, 1.844, 12.688], [-5.654, 12.318, 12.863], [-4.868, 9.61, 12.838], [-6.848, 7.73, 12.884], [-1.963, 4.904, 12.934], [-7.512, 14.19, 13.06], [-1.504, 8.408, 13.24], [-7.957, 10.818, 13.44], [-0.551, 3.501, 14.973], [0.605, 6.214, 14.995], [2.718, 4.079, 15.046], [-4.265, 7.2, 15.065], [-3.116, 9.904, 15.122], [-10.06, 12.975, 15.115], [-6.37, 9.286, 15.203], [-5.246, 11.998, 15.301], [-7.373, 14.151, 16.847], [-1.571, 8.376, 16.787], [-7.892, 10.794, 16.954], [-2.077, 5.027, 16.704], [-6.671, 7.657, 17.472], [-0.857, 1.855, 17.347], [-4.74, 9.584, 17.476], [1.082, 3.79, 17.346], [-5.534, 12.306, 17.996], [0.287, 6.523, 17.718], [-9.754, 12.672, 17.874], [-3.915, 6.852, 17.775], [-6.85, 9.757, 19.44], [-1.018, 3.962, 19.266], [3.157, 3.606, 19.318], [-2.608, 9.419, 19.316], [-9.596, 10.563, 19.842], [-3.735, 4.748, 19.663], [-7.668, 12.494, 19.855], [-1.793, 6.686, 19.671], [0.788, 2.115, 20.382], [-4.956, 7.904, 20.302], [-4.448, 11.221, 20.499], [1.329, 5.494, 20.256]]}}, {"contact_face": "(10-10)", "contact_strains_percent": [3.4, -4.3], "area_angstrom2": 89.8, "formula": "Al48Ge16P54Zr44", "electron_barrier_eV": 0.58, "hole_barrier_eV": 1.67, "interface_energy_J_per_m2": 0.47, "depth_of_the_deepest_atom_whose_bonding_differs_from_the_bulks_angstrom": 4.0, "k_mesh": [4, 2, 1], "largest_force_eV_per_angstrom": 0.077, "relaxation_settled": true, "thickest_mixed_layer_angstrom": 2.1, "contact_atoms": 60, "contact_atoms_over_3.6_angstrom_from_the_semiconductors": 32, "structure_from_the_learned_potential": {"lattice_angstrom": [[7.738, 0.0, 0.0], [0.0, 11.608, 0.0], [-2.026, 1.853, 36.427]], "species": ["Zr", "Zr", "Ge", "Zr", "Ge", "Ge", "Ge", "Zr", "Zr", "Zr", "Zr", "Zr", "Zr", "Zr", "P", "P", "Zr", "P", "Zr", "P", "Zr", "P", "P", "Al", "Al", "Zr", "Al", "Al", "P", "P", "P", "P", "P", "Al", "Al", "Al", "Al", "Al", "Al", "Al", "P", "Al", "P", "P", "P", "P", "P", "P", "Al", "Al", "Al", "Al", "Al", "Al", "P", "P", "P", "P", "P", "P", "Al", "Al", "Al", "Al", "Al", "Al", "P", "P", "P", "P", "P", "P", "Al", "Al", "Al", "Al", "Al", "Al", "P", "P", "P", "P", "P", "P", "Al", "Al", "Al", "Al", "Al", "Al", "P", "P", "P", "P", "P", "P", "Al", "Al", "Al", "Al", "Al", "Al", "P", "P", "P", "P", "P", "P", "Al", "Al", "Al", "Al", "Al", "Zr", "Zr", "Al", "P", "P", "P", "P", "P", "P", "Zr", "Zr", "Zr", "Zr", "Zr", "Zr", "Zr", "Zr", "Ge", "Zr", "Ge", "Zr", "Ge", "Ge", "Zr", "Zr", "Zr", "Zr", "Zr", "Zr", "Zr", "Zr", "Zr", "Zr", "Ge", "Ge", "Ge", "Ge", "Ge", "Ge", "Ge", "Ge", "Zr", "Zr", "Zr", "Zr", "Zr", "Zr", "Zr", "Zr"], "cartesian_positions_angstrom": [[1.939, 0.342, -14.062], [5.971, 9.269, -14.026], [4.747, 0.456, -13.939], [5.891, 3.446, -14.064], [3.103, 3.383, -14.011], [3.152, 9.185, -13.886], [4.778, 6.336, -13.974], [1.996, 6.249, -13.966], [8.611, 3.072, -12.503], [7.018, 6.551, -12.466], [6.803, 0.332, -12.107], [8.901, 9.324, -11.921], [3.826, 1.907, -11.663], [3.964, 10.641, -11.555], [1.621, 0.388, -11.452], [6.229, 2.963, -11.458], [3.969, 4.851, -11.661], [6.304, 9.299, -11.381], [4.073, 7.771, -11.497], [1.664, 6.742, -11.367], [7.514, 4.191, -9.488], [5.766, 6.033, -10.282], [2.197, 3.52, -10.365], [7.183, 10.562, -9.475], [6.371, 1.493, -9.364], [7.606, 7.604, -9.433], [2.129, 9.655, -9.165], [2.209, 5.695, -9.044], [1.986, -0.072, -7.622], [1.978, 7.726, -7.651], [1.77, 3.852, -7.437], [5.747, 3.654, -7.508], [5.896, -0.036, -7.602], [3.935, -0.004, -6.22], [3.785, 3.85, -6.173], [3.882, 7.762, -6.174], [0.036, -0.006, -6.179], [-0.107, 3.856, -6.067], [0.035, 7.747, -6.132], [5.695, 5.919, -7.932], [5.843, 8.148, -7.452], [1.403, 1.832, -8.887], [3.869, 1.935, -4.788], [3.869, 5.804, -4.788], [3.869, 9.673, -4.788], [0.0, 1.935, -4.788], [0.0, 5.804, -4.788], [0.0, 9.673, -4.788], [5.804, 9.673, -3.42], [5.804, 1.935, -3.42], [5.804, 5.804, -3.42], [1.935, 9.673, -3.42], [1.935, 1.935, -3.42], [1.935, 5.804, -3.42], [5.804, 11.608, -2.052], [5.804, 3.869, -2.052], [5.804, 7.738, -2.052], [1.935, 11.608, -2.052], [1.935, 3.869, -2.052], [1.935, 7.738, -2.052], [0.0, 7.738, -0.684], [0.0, 0.0, -0.684], [0.0, 3.869, -0.684], [3.869, 7.738, -0.684], [3.869, 0.0, -0.684], [3.869, 3.869, -0.684], [0.0, 9.673, 0.684], [0.0, 1.935, 0.684], [0.0, 5.804, 0.684], [3.869, 9.673, 0.684], [3.869, 1.935, 0.684], [3.869, 5.804, 0.684], [1.935, 5.804, 2.052], [1.935, 9.673, 2.052], [1.935, 1.935, 2.052], [5.804, 5.804, 2.052], [5.804, 9.673, 2.052], [5.804, 1.935, 2.052], [1.935, 7.738, 3.42], [1.935, 11.608, 3.42], [1.935, 3.869, 3.42], [5.804, 7.738, 3.42], [5.804, 11.608, 3.42], [5.804, 3.869, 3.42], [3.869, 3.869, 4.788], [3.869, 7.738, 4.788], [3.869, 0.0, 4.788], [7.738, 3.869, 4.788], [7.738, 7.738, 4.788], [7.738, 0.0, 4.788], [3.867, 5.812, 6.187], [3.812, 9.667, 6.17], [3.845, 1.945, 6.186], [7.847, 5.814, 6.173], [7.722, 9.666, 6.157], [7.734, 1.919, 6.139], [5.867, 5.855, 7.428], [5.822, 1.964, 7.499], [5.767, 9.718, 7.493], [1.883, 1.864, 7.53], [1.885, 9.568, 7.568], [1.997, 5.849, 7.656], [6.068, 3.948, 8.749], [5.553, 0.054, 8.8], [5.891, 7.751, 8.766], [1.566, 11.52, 8.944], [2.0, 3.795, 9.001], [1.938, 7.718, 9.182], [4.167, 3.758, 10.072], [0.081, 4.147, 10.396], [4.292, 7.931, 10.483], [7.179, 11.368, 10.477], [7.283, 8.117, 10.659], [2.317, 1.597, 10.772], [1.887, 9.722, 10.824], [4.458, 10.918, 10.793], [7.539, 2.094, 11.477], [4.174, 5.593, 11.416], [0.347, 5.57, 12.492], [3.421, 8.58, 12.789], [3.54, 2.328, 12.923], [0.58, 10.924, 12.879], [5.969, 9.632, 12.851], [5.839, 3.819, 12.895], [5.752, 6.757, 13.046], [5.871, 0.887, 13.073], [3.078, 11.226, 13.429], [0.946, 8.144, 13.52], [2.794, 4.984, 13.512], [1.076, 2.117, 13.778], [4.93, 5.216, 15.269], [0.053, 5.205, 15.296], [6.608, 8.188, 15.322], [3.753, 8.149, 15.35], [5.032, 10.988, 15.35], [6.643, 2.396, 15.354], [3.863, 2.322, 15.465], [0.111, 10.966, 15.445], [2.929, 5.258, 17.126], [2.939, 11.046, 17.152], [0.92, 2.373, 17.198], [0.903, 8.132, 17.146], [5.793, 3.795, 17.683], [5.802, 9.586, 17.703], [5.787, 6.688, 17.623], [5.8, 0.88, 17.703], [3.43, 2.328, 18.175], [3.41, 8.152, 18.103], [0.428, 5.246, 18.071], [0.433, 11.045, 18.17], [4.291, 5.262, 19.633], [4.298, 11.054, 19.67], [7.283, 2.335, 19.662], [7.281, 8.128, 19.688], [1.919, 6.695, 20.091], [1.921, 0.881, 20.132], [1.934, 3.787, 20.1], [1.913, 9.6, 20.127], [6.798, 5.243, 20.582], [6.793, 10.961, 20.709], [4.797, 2.414, 20.698], [4.769, 8.146, 20.617]]}, "structure_relaxed_in_r2scan": {"lattice_angstrom": [[7.738, 0.0, 0.0], [0.0, 11.608, 0.0], [-2.181, 2.051, 36.364]], "species": ["Zr", "Zr", "Ge", "Zr", "Ge", "Ge", "Ge", "Zr", "Zr", "Zr", "Zr", "Zr", "Zr", "Zr", "P", "P", "Zr", "P", "Zr", "P", "Zr", "P", "P", "Al", "Al", "Zr", "Al", "Al", "P", "P", "P", "P", "P", "Al", "Al", "Al", "Al", "Al", "Al", "Al", "P", "Al", "P", "P", "P", "P", "P", "P", "Al", "Al", "Al", "Al", "Al", "Al", "P", "P", "P", "P", "P", "P", "Al", "Al", "Al", "Al", "Al", "Al", "P", "P", "P", "P", "P", "P", "Al", "Al", "Al", "Al", "Al", "Al", "P", "P", "P", "P", "P", "P", "Al", "Al", "Al", "Al", "Al", "Al", "P", "P", "P", "P", "P", "P", "Al", "Al", "Al", "Al", "Al", "Al", "P", "P", "P", "P", "P", "P", "Al", "Al", "Al", "Al", "Al", "Zr", "Zr", "Al", "P", "P", "P", "P", "P", "P", "Zr", "Zr", "Zr", "Zr", "Zr", "Zr", "Zr", "Zr", "Ge", "Zr", "Ge", "Zr", "Ge", "Ge", "Zr", "Zr", "Zr", "Zr", "Zr", "Zr", "Zr", "Zr", "Zr", "Zr", "Ge", "Ge", "Ge", "Ge", "Ge", "Ge", "Ge", "Ge", "Zr", "Zr", "Zr", "Zr", "Zr", "Zr", "Zr", "Zr"], "cartesian_positions_angstrom": [[2.105, 0.276, -14.091], [6.135, 9.113, -14.045], [4.928, 0.357, -13.957], [6.026, 3.234, -14.027], [3.238, 3.31, -14.021], [3.313, 9.072, -13.954], [4.982, 6.173, -14.006], [2.222, 6.212, -14.01], [8.715, 2.858, -12.535], [7.29, 6.431, -12.6], [6.905, 0.223, -12.008], [9.068, 9.227, -11.988], [3.874, 1.817, -11.714], [4.076, 10.53, -11.562], [1.73, 0.252, -11.505], [6.312, 2.81, -11.405], [4.107, 4.752, -11.618], [6.499, 9.194, -11.438], [4.29, 7.663, -11.603], [1.88, 6.675, -11.386], [7.652, 4.174, -9.567], [6.029, 5.989, -10.488], [2.27, 3.407, -10.371], [7.052, 10.421, -9.404], [6.562, 1.507, -9.279], [7.679, 7.599, -9.449], [2.067, 9.689, -9.171], [2.372, 5.705, -8.952], [2.003, -0.074, -7.591], [1.946, 7.779, -7.608], [1.804, 3.908, -7.35], [5.781, 3.682, -7.581], [5.871, -0.034, -7.601], [3.938, -0.001, -6.2], [3.851, 3.841, -6.166], [3.887, 7.766, -6.179], [0.024, -0.01, -6.185], [-0.128, 3.881, -6.077], [-0.007, 7.734, -6.152], [5.076, 5.8, -8.369], [5.811, 7.891, -7.538], [1.507, 1.924, -8.688], [3.869, 1.935, -4.788], [3.869, 5.804, -4.788], [3.869, 9.673, -4.788], [0.0, 1.935, -4.788], [0.0, 5.804, -4.788], [0.0, 9.673, -4.788], [5.804, 9.673, -3.42], [5.804, 1.935, -3.42], [5.804, 5.804, -3.42], [1.935, 9.673, -3.42], [1.935, 1.935, -3.42], [1.935, 5.804, -3.42], [5.804, 11.608, -2.052], [5.804, 3.869, -2.052], [5.804, 7.738, -2.052], [1.935, 11.608, -2.052], [1.935, 3.869, -2.052], [1.935, 7.738, -2.052], [0.0, 7.738, -0.684], [0.0, 0.0, -0.684], [0.0, 3.869, -0.684], [3.869, 7.738, -0.684], [3.869, 0.0, -0.684], [3.869, 3.869, -0.684], [0.0, 9.673, 0.684], [0.0, 1.935, 0.684], [0.0, 5.804, 0.684], [3.869, 9.673, 0.684], [3.869, 1.935, 0.684], [3.869, 5.804, 0.684], [1.935, 5.804, 2.052], [1.935, 9.673, 2.052], [1.935, 1.935, 2.052], [5.804, 5.804, 2.052], [5.804, 9.673, 2.052], [5.804, 1.935, 2.052], [1.935, 7.738, 3.42], [1.935, 11.608, 3.42], [1.935, 3.869, 3.42], [5.804, 7.738, 3.42], [5.804, 11.608, 3.42], [5.804, 3.869, 3.42], [3.869, 3.869, 4.788], [3.869, 7.738, 4.788], [3.869, 0.0, 4.788], [7.738, 3.869, 4.788], [7.738, 7.738, 4.788], [7.738, 0.0, 4.788], [3.86, 5.811, 6.181], [3.836, 9.662, 6.175], [3.848, 1.95, 6.174], [7.809, 5.806, 6.178], [7.736, 9.661, 6.15], [7.74, 1.933, 6.127], [5.835, 5.83, 7.48], [5.828, 1.981, 7.493], [5.797, 9.679, 7.516], [1.89, 1.89, 7.524], [1.904, 9.554, 7.558], [1.976, 5.846, 7.636], [5.966, 3.916, 8.822], [5.638, 0.054, 8.774], [5.889, 7.729, 8.846], [1.6, 11.533, 8.862], [1.975, 3.822, 8.997], [1.899, 7.712, 9.134], [4.076, 3.704, 10.2], [0.06, 4.22, 10.393], [4.18, 7.953, 10.432], [7.228, 11.346, 10.453], [7.382, 8.118, 10.673], [2.153, 1.607, 10.721], [1.928, 9.75, 10.804], [4.426, 11.002, 10.7], [7.498, 2.156, 11.465], [4.197, 5.615, 11.444], [0.328, 5.697, 12.441], [3.459, 8.686, 12.731], [3.594, 2.418, 12.731], [0.614, 11.022, 12.808], [5.99, 9.743, 12.8], [5.899, 3.916, 12.892], [5.73, 6.861, 13.046], [5.909, 0.971, 13.058], [3.116, 11.35, 13.304], [0.951, 8.286, 13.424], [2.758, 5.082, 13.527], [1.138, 2.252, 13.723], [4.928, 5.278, 15.239], [0.049, 5.322, 15.216], [6.64, 8.313, 15.262], [3.78, 8.203, 15.265], [5.014, 11.063, 15.29], [6.671, 2.495, 15.302], [3.889, 2.362, 15.342], [0.12, 11.128, 15.345], [2.959, 5.314, 17.098], [2.938, 11.098, 17.08], [0.943, 2.459, 17.129], [0.926, 8.203, 17.077], [5.816, 3.878, 17.623], [5.816, 9.673, 17.632], [5.815, 6.768, 17.541], [5.801, 0.962, 17.598], [3.453, 2.409, 18.08], [3.43, 8.226, 18.019], [0.45, 5.325, 17.992], [0.434, 11.149, 18.089], [4.309, 5.335, 19.592], [4.31, 11.129, 19.579], [7.298, 2.392, 19.572], [7.305, 8.218, 19.595], [1.929, 6.77, 20.0], [1.951, 0.967, 20.054], [1.944, 3.862, 20.019], [1.93, 9.678, 20.019], [6.816, 5.348, 20.482], [6.803, 11.058, 20.604], [4.82, 2.49, 20.632], [4.792, 8.179, 20.492]]}}], "notes_on_the_results": {"notes": ["in cells 1 and 2 the two interfaces together are rich in the semiconductor's anions, as the search could choose among a face's endings and add atoms; a real contact with fewer to draw on could have another barrier", "in all of its cells the two crystals have mixed, so the interface isn't abrupt: the barrier there is that of the mixed layer found, and not of the contact's own crystal and face, and the interface energy includes the heat of that reaction, as far as this thin cell and short search let it go", "the search could add or remove atoms at the chemical potentials given, as if from a reservoir, and the interface energy includes what that gained; had the two crystals been their only source, with pure elements left over, the same cells would give 1.96 J/m², or less if those elements reacted in turn"]}, "run_times": ["structure search with the learned potential PET-MAD, 2 runs (160 to 162 atoms): 948 to 954 s each on 16 vCPUs (AMD EPYC).", "r²SCAN relaxation in our DFT code, 2 runs (160 to 162 atoms): 341 to 648 s each on 16 vCPUs (AMD EPYC, Intel Xeon).", "r²SCAN single point in our DFT code (160 atoms): 573 s on 16 vCPUs (AMD EPYC).", "r²SCAN single point in our DFT code (162 atoms): 93 s on 16 vCPUs (AMD EPYC)."]}